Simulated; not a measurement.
{"formula": "In3TiCl6", "space_group": "P2_1/c", "property": "a calculation that gave no result", "of": {"calculation": "magnetocrystalline anisotropy", "settings": {"functional": "r2SCAN", "self-consistent": false}}, "method": {"name": "magnetocrystalline anisotropy, for the crystal as relaxed in r²SCAN+U+rVV10 (U = 1.4 eV on Ti)", "program": "dft"}, "notes": ["The remaining notes are on the crystal's structure and ground state.", "In our tests on five chlorides and bromides, the gap in r²SCAN with a U was up to 1.5 eV too narrow.", "r²SCAN+U+rVV10 can choose the wrong magnetic order, or give one to a crystal that really has none.", "A U can give moments to a compound with one d electron that really has none, as it does the metal SrVO₃, and VO₂, whose ions really pair."], "caution": "The crystal's structure or ground state is in some doubt; see the notes after the results.", "structure": {"cell": {"a": 6.617, "b": 8.523, "c": 10.886, "beta": 117.58}, "sites": [["In", "2a", 0, 0, 0], ["In", "4e", 0.1939, 0.0755, 0.7504], ["Ti", "2d", 0.5, 0, 0.5], ["Cl", "4e", 0.1594, 0.1434, 0.4762], ["Cl", "4e", 0.2754, 0.7325, 0.9109], ["Cl", "4e", 0.4202, 0.0874, 0.2672]], "relaxed_in": "r²SCAN+U+rVV10 (U = 1.4 eV on Ti)", "starting_structure": "a calculated one from the Alexandria database"}, "ground_state": {"method": "r²SCAN+U+rVV10", "program": "dft", "energy_above_hull_meV_per_atom": 6, "magnetic_order": "ferromagnetic", "kind_of_order_is_decided_in_this_method": false}, "notes_on_the_results": {"notes": ["The anisotropy is not settled, since second variation couldn't be solved, and self-consistent runs alone aren't made for an order of so low a symmetry. The finest k-mesh has 36 points, with a smearing of 0.05 eV.", "The remaining notes are on the crystal's structure and ground state.", "The magnetic order is undecided, since the lowest states are too close to rank with confidence.", "The gap depends on the order: in r²SCAN+U+rVV10 and on the same k-points, another state, with opposed spins and no net moment, has a gap that is 0.13 eV wider."]}, "run_times": {"this_calculation": ["r²SCAN single point with force-theorem magnetic anisotropy, stopped by an error (20 atoms, 24 k-points, spin-polarised): 76 s on 16 vCPUs (Intel Xeon).", "r²SCAN single point, 2 runs (20 atoms, spin-polarised): 24 s (24 k-points) and 35 s (36 k-points) on 16 vCPUs (Intel Xeon).", "pymatgen, Ewald sums of magnetic dipoles: 2 s on 4 vCPUs (AMD EPYC).", "Together these used 36 vCPU-minutes."]}}